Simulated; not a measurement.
{"formula": "CeHf3O8", "space_group": "P1", "property": "a calculation that gave no result", "of": {"calculation": "the study of doping limits"}, "method": {"name": "the study of doping limits, for the crystal as relaxed in r²SCAN", "program": "VASP 6.6.1"}, "notes": ["The remaining notes are on the crystal's structure and ground state.", "The gap in r²SCAN is typically 20 to 30% too narrow, by our tests.", "With spin–orbit coupling a gap in r²SCAN is usually too narrow, so it needn't be nearer the real one than the gap without."], "structure": {"cell": {"a": 5.154, "b": 5.175, "c": 5.311, "alpha": 91.42, "beta": 90.39, "gamma": 91.58}, "sites": [["Ce", "1a", 0, 0, 0], ["Hf", "1a", 0.0246, 0.5139, 0.4563], ["Hf", "1a", 0.4815, 0.5132, 0.9538], ["Hf", "1a", 0.4838, 0.0194, 0.513], ["O", "1a", 0.2192, 0.2694, 0.705], ["O", "1a", 0.244, 0.7559, 0.74], ["O", "1a", 0.2951, 0.7592, 0.2535], ["O", "1a", 0.2996, 0.2706, 0.2233], ["O", "1a", 0.6626, 0.1782, 0.8456], ["O", "1a", 0.7218, 0.6904, 0.6495], ["O", "1a", 0.8116, 0.6293, 0.1434], ["O", "1a", 0.8166, 0.1615, 0.365]], "relaxed_in": "r²SCAN", "starting_structure": "an ordered model of a disordered alloy, made by putting other elements into a structure from the Materials Project or the Crystallography Open Database and relaxing it with the learned potential PET-OMat"}, "ground_state": {"method": "r²SCAN", "program": "our DFT code", "energy_above_hull_meV_per_atom": 56, "magnetic_order": "none"}, "notes_on_the_results": {"notes": ["It was stopped before it finished."]}, "run_times": {"this_calculation": ["Our DFT code, r²SCAN single point (12 atoms, 72 k-points): 21 s on 4 vCPUs (AMD EPYC).", "Our DFT code, r²SCAN DFPT Γ-point phonons, permittivity and Born charges with their ground state (12 atoms, 108 k-points, 144-point k-mesh for the field's response in a reduced basis): 17 min on 16 vCPUs (AMD EPYC).", "Our DFT code, HSE06 single point with band energies (12 atoms, 72 k-points, bands at 3 k-points): 1.7 min on 16 vCPUs (AMD EPYC).", "Our DFT code, r²SCAN single point with band energies (12 atoms, 128 k-points, bands at 4 k-points): 43 s on 4 vCPUs (AMD EPYC).", "pydefect, finite-size charge corrections, 83 runs: 1 to 4 s each on 4 vCPUs, summing to 3.3 min."]}}